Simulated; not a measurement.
{"formula": "GaN", "crystal": "GaN", "space_group": "P6_3mc", "property": "how much a point defect lowers the lattice thermal conductivity", "of": {"defect": "P between the atoms", "charge": 0, "unpaired_electrons": 1, "masses_amu": {"P": 31.0}, "1e20_per_cm3_as_percent_of_the_atoms": 0.11}, "series": ["Defects between the atoms in GaN, at a charge of 0, as scatterers of heat", "P between the atoms in GaN, at each charge, as a scatterer of heat", "P between the atoms in different crystals, at a charge of 0, as a scatterer of heat"], "method": {"programs": "VASP 6.6.1 for the forces, phono3py 4.13 for three-phonon scattering and the Boltzmann equation, FourPhonon 1.3 for four-phonon scattering, and our own scripts for the sum over the three lowest branches, isotope scattering (by Tamura's formula), relaxations, force constants and T-matrix", "steps": ["The defect's spin and starting structure were taken from a separate search of ours in VASP, among several structures.", "It was relaxed in r²SCAN in supercells of 72 and 192 sites, and from r²SCAN's structure in HSE06 and in PBEsol in 72, each at that method's own lattice constants, with its spin held. Since one k-point can distort a defect in the small supercell, r²SCAN relaxed it there with 3 symmetric ones, and the force that one alone then leaves was taken out of the other two methods' relaxations. Its distances and stretching constants are given for the large supercell in r²SCAN, and for the small one in the other two. ", "In each of those, force constants were calculated for the guest and its first neighbours, and for any far-moved or spin-bearing atoms and their neighbours, by moves of ±0.02 Å, with symmetry used for equivalent atoms. In r²SCAN's small supercell that was done for the nearest 21 atoms, out to about the second neighbours, and every method takes the outer ones' part from there. HSE06 and PBEsol take the change from the small supercell to the large one from r²SCAN. Further out, to about 9 Å, the change in the force constants comes from the defect's strain and the pure crystal's third-order constants.", "Each phonon's rate of scattering is the T-matrix's, which holds to all orders for one defect in an endless crystal (after Mingo and others, 2010). It's averaged over the defect's orientations, multiplied by the concentration, and added to the phonon's other rates. A rate that is given for a frequency is a weighted mean over the phonons within about 12% of it, each scaled to it as the fourth power (or within about 20% and as the square, for the pure crystal's). So near a sharp resonance it can be far from the rate at that very frequency. Mass and bonds interfere, so their separate parts don't add up to the whole. A resonance here is a frequency at which one scattering channel's phase shift rises through an odd multiple of π/2, where that channel scatters as strongly as it can. It may be sharp or very broad, and is counted only if the shift goes on by at least 0.1π before it falls back. The shifts are found with the crystal's spectrum smoothed over about 0.2% of its highest frequency, so a resonance that needs a sharper feature of that spectrum, such as a flat band's edge, isn't counted. In 200 tests on coarser grids of frequencies and wavevectors, 96% gave the same result within 3%. In the others the lowest resonance moved by up to 60%, or was found on only one grid.", "The pure crystal was relaxed in each method, at 0 K and with no thermal expansion. HSE06's was relaxed in r²SCAN with the hybrid's change in the forces and stress added, as found in a supercell of 72 atoms.", "Its harmonic force constants come from moving each atom by ±0.02 Å, in r²SCAN in a supercell of 192 atoms. HSE06's and PBEsol's are those, plus the method's own difference from r²SCAN in 72 atoms. Each supercell has one k-point, away from Γ, and a cutoff of 420 eV. The dipoles' long-range part has VASP's Born charges in PBEsol, and the electronic permittivity in r²SCAN from our DFT code. It's multiplied by 1.05 in HSE06 and 0.91 in PBEsol, as fitted to their distant force constants.", "Its third- and fourth-order constants were fitted to the forces in small, randomly shaken supercells, in r²SCAN and in PBEsol. HSE06 has no fit of its own. It takes r²SCAN's, with the third order multiplied by 0.99, the ratio of the two methods' cubic forces in one shaken supercell.", "The conductivity is the lattice's alone, with three-phonon, four-phonon and natural isotope scattering, and is a mean over directions unless one is named. Relaxation times were summed over a mesh of 10,935 wavevectors, except in the three lowest branches, which our own script summed over 6,000 distinct ones that crowd towards Γ. There the three- and four-phonon rates are interpolated, with the three-phonon ones near Γ calculated on meshes two and four times as fine. For longer waves than were calculated, both are taken to fall as the square of the frequency. What the full solution of the Boltzmann equation adds to the relaxation times' result was taken from a mesh of 2,025 wavevectors, and the tunnelling between branches was added."], "known_error": "This method missed our pass mark against measurements at 300 K. For 11 impurities that give few free carriers, r²SCAN's added thermal resistivity is typically off by a factor of 1.6, either way, where the mark was 1.5. The worst three are off by 2.5 to 3, and the conductivity itself typically by 22%. Of 21 pairs of their samples that differ clearly, 15 are in the right order. A twelfth impurity gave no result. No interstitial is in that check. The change in the force constants is cut off beyond the nearest atoms, in every method alike. Against r²SCAN's own forces for a frozen sound wave, on ten dopants, that put the bonds' part of the scattering off by about 10% in the middle of the acoustic band, and by a typical factor of 1.5 (2.7 at worst) at the lowest frequencies tested, either way. Against published calculations of 12 defects, r²SCAN's added resistivity is within 40% for nine. For three shallow dopants it's about two to four times smaller than theirs, which we haven't explained."}, "results": {"r²SCAN": {"mean_conductivity_at_300_K_W_per_m_K": {"pure": 236, "1e17 per cm³": 236, "1e18 per cm³": 230, "1e19 per cm³": 191, "1e20 per cm³": 95.8, "1e21 per cm³": 32.8}, "defects_per_cm3_that_lower_it_by": {"a tenth": 4.3e+18, "half": 5.9e+19}, "with_1e20_defects_per_cm3": {"fall_at_300_K_percent": 59, "added_thermal_resistivity_at_300_K_m_K_per_kW": 6.2, "conductivity_at_300_K_with_part_of_the_scattering_W_per_m_K": {"the change of the bonds alone, as if the guest had no mass": 102}, "other_conductivities_W_per_m_K": {"across c, at 300 K": {"pure": 234, "with_defects": 91.7}, "along c, at 300 K": {"pure": 241, "with_defects": 104}, "at 200 K": {"pure": 388, "with_defects": 133}, "at 400 K": {"pure": 169, "with_defects": 77.2}, "at 600 K": {"pure": 106, "with_defects": 57.2}, "with boundaries that limit free paths to 20 nm, at 300 K": {"pure": 21.3, "with_defects": 14.7}, "with boundaries that limit free paths to 100 nm, at 300 K": {"pure": 61.5, "with_defects": 30.1}, "with boundaries that limit free paths to 1000 nm, at 300 K": {"pure": 147, "with_defects": 54.3}}, "below_which_half_of_the_heat_is_carried_by_relaxation_times_at_300_K": {"frequency_THz": {"pure": 3.5}, "free_path_nm": {"pure": 350}}, "mean_scattering_rates_of_phonons_at_300_K_per_ns": {"1 THz": {"by_the_defects": 0.22, "by_their_bonds_alone": 0.2, "in_the_pure_crystal": 1.3}, "1.5 THz": {"by_the_defects": 1.3, "by_their_bonds_alone": 1.2, "in_the_pure_crystal": 2.2}, "2 THz": {"by_the_defects": 5.5, "by_their_bonds_alone": 4.5, "in_the_pure_crystal": 3.9}, "3 THz": {"by_the_defects": 74, "by_their_bonds_alone": 44, "in_the_pure_crystal": 12}, "4 THz": {"by_the_defects": 130, "by_their_bonds_alone": 130, "in_the_pure_crystal": 30}, "6 THz": {"by_the_defects": 89, "by_their_bonds_alone": 80, "in_the_pure_crystal": 27}}}, "lowest_resonance": {"frequency_THz": 3.6}, "the_guest's_neighbours": [{"to": "1 N", "distance_Å": 1.61, "stretching_constant_eV_per_Å2": 33.7}, {"to": "1 Ga", "distance_Å": 2.16, "stretching_constant_eV_per_Å2": 15.7}, {"to": "1 Ga", "distance_Å": 2.17, "stretching_constant_eV_per_Å2": 14.7}], "principal_stiffnesses_against_moving_that_atom_alone_eV_per_Å2": {"P": [3.5, 30.1, 45.1]}}, "HSE06": {"mean_conductivity_at_300_K_W_per_m_K": {"pure": 234, "1e17 per cm³": 234, "1e18 per cm³": 229, "1e19 per cm³": 192, "1e20 per cm³": 99.2, "1e21 per cm³": 35.2}, "defects_per_cm3_that_lower_it_by": {"a tenth": 4.6e+18, "half": 6.4e+19}, "with_1e20_defects_per_cm3": {"fall_at_300_K_percent": 58, "added_thermal_resistivity_at_300_K_m_K_per_kW": 5.8, "conductivity_at_300_K_with_part_of_the_scattering_W_per_m_K": {"the change of the bonds alone, as if the guest had no mass": 106}, "other_conductivities_W_per_m_K": {"across c, at 300 K": {"pure": 235, "with_defects": 96.4}, "along c, at 300 K": {"pure": 234, "with_defects": 105}, "at 200 K": {"pure": 390, "with_defects": 140}, "at 400 K": {"pure": 167, "with_defects": 79.1}, "at 600 K": {"pure": 104, "with_defects": 57.9}, "with boundaries that limit free paths to 20 nm, at 300 K": {"pure": 21.5, "with_defects": 14.8}, "with boundaries that limit free paths to 100 nm, at 300 K": {"pure": 60.9, "with_defects": 29.9}, "with boundaries that limit free paths to 1000 nm, at 300 K": {"pure": 144, "with_defects": 54.2}}, "below_which_half_of_the_heat_is_carried_by_relaxation_times_at_300_K": {"frequency_THz": {"pure": 3.4}, "free_path_nm": {"pure": 370}}, "mean_scattering_rates_of_phonons_at_300_K_per_ns": {"1 THz": {"by_the_defects": 0.19, "by_their_bonds_alone": 0.17, "in_the_pure_crystal": 1.2}, "1.5 THz": {"by_the_defects": 1.1, "by_their_bonds_alone": 0.96, "in_the_pure_crystal": 2.1}, "2 THz": {"by_the_defects": 4.5, "by_their_bonds_alone": 3.7, "in_the_pure_crystal": 3.9}, "3 THz": {"by_the_defects": 66, "by_their_bonds_alone": 36, "in_the_pure_crystal": 12}, "4 THz": {"by_the_defects": 140, "by_their_bonds_alone": 130, "in_the_pure_crystal": 30}, "6 THz": {"by_the_defects": 91, "by_their_bonds_alone": 83, "in_the_pure_crystal": 29}}}, "lowest_resonance": {"frequency_THz": 3.5}, "the_guest's_neighbours": [{"to": "1 N", "distance_Å": 1.61, "stretching_constant_eV_per_Å2": 34.9}, {"to": "1 Ga", "distance_Å": 2.15, "stretching_constant_eV_per_Å2": 16.1}, {"to": "1 Ga", "distance_Å": 2.18, "stretching_constant_eV_per_Å2": 14.7}], "principal_stiffnesses_against_moving_that_atom_alone_eV_per_Å2": {"P": [3.5, 30.5, 46.4]}}, "PBEsol": {"mean_conductivity_at_300_K_W_per_m_K": {"pure": 221, "1e17 per cm³": 220, "1e18 per cm³": 215, "1e19 per cm³": 178, "1e20 per cm³": 90.7, "1e21 per cm³": 31.5}, "defects_per_cm3_that_lower_it_by": {"a tenth": 4.2e+18, "half": 6e+19}, "with_1e20_defects_per_cm3": {"fall_at_300_K_percent": 59, "added_thermal_resistivity_at_300_K_m_K_per_kW": 6.5, "conductivity_at_300_K_with_part_of_the_scattering_W_per_m_K": {"the change of the bonds alone, as if the guest had no mass": 95.7}, "other_conductivities_W_per_m_K": {"across c, at 300 K": {"pure": 220, "with_defects": 87.3}, "along c, at 300 K": {"pure": 223, "with_defects": 97.6}, "at 200 K": {"pure": 367, "with_defects": 127}, "at 400 K": {"pure": 157, "with_defects": 72.9}, "at 600 K": {"pure": 97.0, "with_defects": 53.5}, "with boundaries that limit free paths to 20 nm, at 300 K": {"pure": 20.6, "with_defects": 14.3}, "with boundaries that limit free paths to 100 nm, at 300 K": {"pure": 58.6, "with_defects": 28.9}, "with boundaries that limit free paths to 1000 nm, at 300 K": {"pure": 138, "with_defects": 51.4}}, "below_which_half_of_the_heat_is_carried_by_relaxation_times_at_300_K": {"frequency_THz": {"pure": 3.4}, "free_path_nm": {"pure": 350}}, "mean_scattering_rates_of_phonons_at_300_K_per_ns": {"1 THz": {"by_the_defects": 0.24, "by_their_bonds_alone": 0.22, "in_the_pure_crystal": 1.3}, "1.5 THz": {"by_the_defects": 1.5, "by_their_bonds_alone": 1.3, "in_the_pure_crystal": 2.4}, "2 THz": {"by_the_defects": 6.8, "by_their_bonds_alone": 5.4, "in_the_pure_crystal": 4.1}, "3 THz": {"by_the_defects": 130, "by_their_bonds_alone": 64, "in_the_pure_crystal": 13}, "4 THz": {"by_the_defects": 110, "by_their_bonds_alone": 120, "in_the_pure_crystal": 33}, "6 THz": {"by_the_defects": 85, "by_their_bonds_alone": 79, "in_the_pure_crystal": 29}}}, "lowest_resonance": {"frequency_THz": 3.1}, "the_guest's_neighbours": [{"to": "1 N", "distance_Å": 1.63, "stretching_constant_eV_per_Å2": 31.0}, {"to": "1 Ga", "distance_Å": 2.15, "stretching_constant_eV_per_Å2": 15.3}, {"to": "1 Ga", "distance_Å": 2.17, "stretching_constant_eV_per_Å2": 14.0}], "principal_stiffnesses_against_moving_that_atom_alone_eV_per_Å2": {"P": [2.7, 28.7, 41.9]}}}, "agreement": "At 300 K, 1e20 of these defects per cm³ lower the mean conductivity by 59% in r²SCAN, 58% in HSE06 and 59% in PBEsol. So the methods agree closely on the added resistivity, whose largest value is 1.12 times the smallest. The lowest resonance is at 3.6 THz in r²SCAN, 3.5 THz in HSE06 and 3.1 THz in PBEsol.", "structure": {"host": {"cell_in_Å": {"r²SCAN": {"a": 3.189, "c": 5.193}, "HSE06": {"a": 3.184, "c": 5.18}, "PBEsol": {"a": 3.181, "c": 5.182}}, "sites_in_r²SCAN": [["Ga", "2b", 0.3333, 0.6667, 0.0], ["N", "2b", 0.3333, 0.6667, 0.3768]], "starting_structure": "a calculated one from the Materials Project"}, "the_guest's_place_in_r²SCAN_as_fractions_of_the_cell": [0.187, 0.595, 0.322], "nearby_atoms_in_r²SCAN_in_Å_from_the_guest_with_x_along_a_and_y_in_the_plane_of_a_and_b": [["P", 0.0, 0.0, 0.0], ["N", 0.92, 0.53, 1.21], ["Ga", -1.64, -0.95, 1.02], ["Ga", 0.39, 0.22, -2.13], ["Ga", 2.26, -0.81, 1.12], ["Ga", 0.43, 2.36, 1.12], ["N", -1.3, -0.75, -2.43], ["N", -3.02, 0.19, 0.27], ["N", -1.34, -2.71, 0.27], ["N", -1.23, 2.95, 0.3], ["N", 1.95, -2.54, 0.3], ["N", 2.02, -0.74, -2.44], ["N", 0.37, 2.12, -2.44], ["N", -1.29, -0.75, 2.9], ["Ga", -2.85, 0.19, -1.69], ["Ga", -1.26, -2.57, -1.69], ["Ga", 0.4, 0.23, 3.29]]}, "notes": {"on all the methods": ["These values are for this defect alone, spread at random, with no clusters or precipitates. The higher concentrations may be far more than the crystal can dissolve.", "Scattering by the defect's spin, or by its hopping between equivalent distortions, is left out.", "Spin–orbit coupling is left out.", "In r²SCAN, the added resistivity at 1e20 per cm³ changes by 1.7% without the finest mesh of wavevectors, by relaxation times, and by under 0.1% if the second neighbours' own force constants come from the strain alone.", "In the small supercell, one k-point leaves a force of up to 0.10 eV/Å in r²SCAN on the structure that was relaxed with several. So the defect feels its periodic images strongly there, and the other methods' differences from r²SCAN are less sure.", "The pure crystal's own force constants and scattering rates were calculated once beforehand, in 599 core-hours, which the runs below leave out."], "on PBEsol": ["Left free, it lost some of the symmetry of r²SCAN's structure in the small supercell, but gained under 1 meV by that. The single k-point lacks that symmetry too and is the likely cause, so it was relaxed again with the symmetry held, and that is the structure used."]}, "run_times": ["r²SCAN relaxation in VASP, 4 runs (73 to 193 atoms): 1,458 to 7,925 s each on 32 vCPUs (AMD EPYC).", "r²SCAN relaxation in VASP (73 atoms): 282 s on 16 vCPUs (AMD EPYC).", "r²SCAN force constants in VASP, 14 runs (73 atoms): 995 to 1,638 s each on 16 vCPUs (AMD EPYC, Intel Xeon).", "the change in the force constants, and the supercell's stability, 4 runs: 2 to 3 s each on 4 vCPUs (AMD EPYC).", "r²SCAN force constants in VASP, 13 runs (193 atoms): 4,178 to 12,136 s each on 32 vCPUs (AMD EPYC, Intel Xeon).", "the T-matrix, and the Boltzmann equation in phono3py, 3 runs: 169 to 262 s each on 16 vCPUs (AMD EPYC).", "the scattering's phase shifts, for any resonances, 3 runs: 57 to 73 s each on 16 vCPUs (AMD EPYC).", "HSE06 relaxation in VASP (73 atoms): 2,656 s on 32 vCPUs (AMD EPYC).", "HSE06 single point, with the orbitals' phases, in VASP (73 atoms): 606 s on 32 vCPUs (AMD EPYC).", "HSE06 force constants in VASP, 10 runs (73 atoms): 2,606 to 4,780 s each on 32 vCPUs (AMD EPYC, Intel Xeon).", "PBEsol relaxation in VASP, 2 runs (73 atoms): 524 to 537 s each on 16 vCPUs (AMD EPYC, Intel Xeon).", "PBEsol force constants in VASP, 3 runs (73 atoms): 1,099 to 1,993 s each on 16 vCPUs (AMD EPYC, Intel Xeon)."]}